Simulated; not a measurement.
{"title": "A matched pair for the selective deposition of Cu: Cu(dmap)₂, with aniline as the inhibitor, on TiN(100) and on SiO₂", "precursor": "Cu(dmap)₂ [bis(1-dimethylamino-2-propoxo)copper]", "inhibitor": "aniline", "co-reactant": "H₂ [hydrogen]", "series": ["Selective deposition: each precursor, after aniline, on two surfaces. The first is bare TiN(100), and the second is amorphous SiO₂ with 4.1 OH per nm²"], "method": "Plane-wave PAW DFT, on periodic slabs. Learned potentials quenched any glass and proposed the poses and paths, and r²SCAN+rVV10 refined the lowest, so it gives the structures, bond lengths and charges. The other functionals' energies are single points on those structures, with hybrids only where the slab has a gap. A lower pose or path may exist, and only a few sorts of first reaction were searched. On a layer those were up to three sorts at what is left of the surface, and one attack on the inhibitor.", "known_errors": "Such calculations failed our test of whether they predict a measured selectivity. A kinetic rule, which we fixed beforehand, turned their energies into a call of growth on one surface, on the other, or with no selectivity. It was right for 22 of 50 published cases (44%), where always saying “no selectivity” is right for 25. Of the 25 selective cases it got 6 and had 3 backwards, and it called 9 of the other 25 selective. Where all the functionals agreed it was right for 19 of 38. On 24 further cases it got 11, as does that same guess. This tests the slabs, the energies and that rule together, and says nothing of any one energy's accuracy. The simpler comparisons of rates that are given here weren't tested themselves, and neither they nor the methods' agreement should be read as a forecast of whether or where a film grows. Each surface is one small, ideal patch, which is taken to stay as it is. A rate is that of the most reactive site that was found, however scarce, so a face with few such sites can seem as reactive as one with many. Steps, grain boundaries, dirt, later reactions, the precursor's decomposition in the gas and the growth of nuclei are left out, so a ratio of first steps' rates isn't a film's selectivity. This method's transition states missed our check against measurements: r²SCAN+rVV10 put 18 of 19, mostly of small molecules on silicon and metals, lower against the gas than experiments do, and was off by 0.38 eV on average (76% of their mean size, or 3.7 decades in a rate at 250 °C), and rev-vdW-DF2 by 0.30 eV (59%). A second check judged r²SCAN+rVV10's mean errors by pass marks that we fixed beforehand. Its measurements are mostly of small molecules, and its desorptions mostly of weakly bound ones, near 200 K. The 55 free-energy barriers to desorption from metals were 22% off, mostly too high, which passes, but is no better than guessing one value for all (rev-vdW-DF2 was 30% off, mostly too low, and misses). Without Au and Ag r²SCAN+rVV10's error is 32%, which would miss. The 31 on bare oxides and graphite were 18% off, which passes (rev-vdW-DF2 was 29% off, and misses). The 20 prefactors of desorption were 1.5 decades off, mostly too high, which only just passes, but is no better than guessing one value for all. The 16 free-energy barriers to a first reaction on metals were 26% off, mostly too low, which misses (rev-vdW-DF2 was 26% off, mostly too low, and misses). The 14 free-energy barriers to a layer's decomposition on metals were 51% off, mostly too high, which misses, and is no better than guessing one value for all (rev-vdW-DF2 was 50% off, and misses). The worst was four times too high, in a perfect layer that left its fragments no free site, and 3 more layers gave no value. The 10 chances that a precursor reacts at a collision were 4.2 decades off, too high in 8, which misses, and is no better than guessing one value for all (rev-vdW-DF2 was 4.0 decades off, too high in 8, and misses). About half of those references are our estimates from the dose that saturates a face, whereas the calculation is for its best site. The 12 chances that H₂ or CH₄ reacts at a collision with a metal were 1.6 decades off, too high in 12, which passes (rev-vdW-DF2 was 1.0 decades off, too high in 10, and passes). The 43 full layers' densities were 27% off, which misses. On metals the outcome was right for 42 of 43 molecules that react on heating, and 18 of 27 that leave whole, which misses. Another 5 of its slowest cases hadn't ended. No rate was checked for a precursor of Mo, Ru or Hf, on a native oxide, or for any precursor on a layer. The SiO₂ slab isn't in its lowest form. The values here count from the slab as it was prepared, unless they say otherwise.", "definitions": "Energies are electronic ones, in eV, with no zero-point term. A binding energy, a top and a reaction energy count from the surface and the molecule apart, and are negative where they lie lower. A reaction's top is its highest saddle, or what stands in for one, and its products may lie higher still. Its barrier is that top above the whole molecule's bound state, as it's given. No barrier was searched between that state and the gas or a path's start, so the desorption barrier is taken as the binding's size. A reaction's values are those of the site where its path was followed, and its product may lie lower at another. A table of the fastest reaction's rates takes each method's own fastest at each temperature. But on a layer each reaction's way in from the gas was followed too, and gives the top where it's the harder step. A layer's loss counts from the intact layer, with any co-reactant apart. It's that of one of the better-held molecules, so a weaker one may go sooner, and the last ones later. A method that has no value for it is given r²SCAN+rVV10's in the fates. Those and the uptakes are a freshly dosed layer's, before any co-reactant. A star marks what is bound to the surface, and ·H a molecule or ligand that has taken up a hydrogen.", "rates": {"about": "Rates are by transition-state theory, from each named method's energies on r²SCAN+rVV10's structures, with a value for each temperature. The spread is the range of the methods' logarithms. rev-vdW-DF2 and optB88-vdW are close kin, so their agreement shows little. Gases are ideal, with their translation, rigid rotation, symmetry number and spin. Calculated vibrations are r²SCAN+rVV10's harmonic ones, of the whole molecule and of the surface's light atoms that it engages. A small imaginary one counts as real, and any under 50 cm⁻¹ is raised to that. Estimated vibrations come from a rule of ours, which turns a gas's rigid motions into soft vibrations and is fitted to calculated ones, so their prefactors are only typical ones. On 919 calculated states, most of them outside that fit, it misses the free energy's thermal part by 12% on average (about 13-fold in a rate at 280 °C), and by far more with bulky ligands, so it's shifted to match a like calculated state where there is one. For a bulky precursor that is bonded or reacting on an insulator's layer, that shift instead comes from fits of ours to how tightly its structure is held, made on about 4,000 calculated states. With each face left out in turn, they miss those states' thermal part by 5% on average (about threefold in a rate at 250 °C). They're less sure in the most crowded states, and at a top that is no saddle. On a conductor's layer the same fits are used, and are less sure, since they were made on insulators. They're corrected there by half of their mean miss on the clean face, for that precursor or else for others. Every site is taken to cover 0.2 nm², to match the calculated one, to ignore its neighbours and to trap each molecule that strikes it while it's empty. Desorption follows from that by detailed balance. “At once” marks a constant over kT/h, about 10¹³ s⁻¹, where this theory fails and no spread is given. A reaction's rate is how fast an unreacted site is converted for good, if that were its only reaction. A product can fall back until its by-product leaves, or until a further step uses it up, which is assumed to take a second. Only the time that a site spends unreacted is counted, so a rate can exceed that step's. A layer's group that leaves as a molecule counts as lost only once it's in the gas. An H atom that splits off an arriving molecule on a metal is assumed not to return. The rate includes the wait for a molecule, so it can't exceed the collisions, and methods that all reach that limit may still differ on the barrier. Tunnelling, other conformers and a weakly bound molecule's free gliding are left out, so the spread isn't the whole error. These are single steps on an ideal face, and not rates of growth.", "celsius": [150, 250, 350], "pressures_Pa": {"precursor": 10, "inhibitor": 100, "co-reactant": 100}}, "surfaces": {"TiN(100)": {"is": "bare TiN(100)", "work_function_eV": {"r²SCAN+rVV10": 2.78}}, "SiO₂": {"is": "amorphous SiO₂ with 4.1 OH per nm²", "note": "This is one patch of 1.5 nm² of one glass, whose sites differ from each other and from other patches'. It has strained small rings, and hollows about 5 Å deep.", "slab's_band_edges_from_the_vacuum_eV": {"r²SCAN+rVV10": {"highest_filled": -8.15, "lowest_empty": -1.93}, "HSE06-D3(BJ)": {"highest_filled": -9.09, "lowest_empty": -1.75}}}}, "precursor_on_the_clean_surfaces": {"TiN(100)": {"cell": "1.78 nm², 160 atoms before the gas, 3×3 k-points and 540 eV", "doubts": ["Some of these results are doubtful; see the notes after them."], "whole_molecule": {"held_by": "2 bonds between its O and the face's Ti, 1 bond between its Cu and the face's N and 1 bond between its N and the face's Ti", "shortest_distances_Å": {"its O to the face's Ti": 1.96, "its Cu to the face's N": 1.9, "its N to the face's Ti": 2.45}, "its_most_stretched_bond": "Cu–N, by 134%", "bader_charge_of_the_bound_molecule_e": -0.7, "binding_energy_eV": {"rev-vdW-DF2": -4.01, "optB88-vdW": -4.36}, "vibrations": "calculated", "desorption": {"log10_prefactor_per_second_at_250_C": 20.0, "log10_rate_constant_per_second": {"r²SCAN+rVV10": [-31.4, -21.5, -14.9], "rev-vdW-DF2": [-26.8, -17.8, -11.7], "optB88-vdW": [-31.0, -21.2, -14.6], "spread": [4.6, 3.7, 3.2]}}}, "fastest_reaction_by_r²SCAN+rVV10_at_250_C": {"equation": "Cu(dmap)₂ → Cu(dmap)* + dmap*", "doubts": ["Some of these results are doubtful; see the notes after them."], "sort": "scission of its Cu–dmap bond", "lengths_at_its_top_Å": {"Cu–O, parting": 3.34, "Cu–N, parting": 4.81}, "bader_charge_of_the_gas's_atoms_at_its_end_e": -0.81, "reaction_energy_eV": {"r²SCAN+rVV10": -4.11, "rev-vdW-DF2": -3.8, "optB88-vdW": -4.14, "spread": "0.34 eV (8%)"}, "vibrations": "calculated", "log10_prefactor_per_second_at_250_C": 13.0, "notes_on_the_results": {"doubts": ["By r²SCAN+rVV10 at 250 °C its product mostly falls back, so its rate rests on the assumed further step, and would be higher if that is quicker.", "One of its bonds parts where no saddle was located, so its saddle is that of another stage."]}}, "other_reactions": [{"equation": "Cu(dmap)₂ → C₁₀H₂₃CuN₂O₂* + H*, by C–H scission, with the H going to the face's N", "notes_on_the_results": {"doubts": ["At 250 °C its product mostly falls back."]}}], "notes_on_the_results": {"doubts": ["The bound molecule has a bond far longer than in the gas (Cu–N, by 134%), so it's only loosely called whole. Its binding, and the barriers that count from it, are those of a molecule that has already opened or partly come apart."]}}, "SiO₂": {"cell": "1.45 nm², 101 atoms before the gas, 1×1 k-points and 540 eV", "whole_molecule": {"held_by": "2 hydrogen bonds between its O and the face's H", "shortest_distances_Å": {"its O to the face's H": 1.37}, "bader_charge_of_the_bound_molecule_e": 0.2, "binding_energy_eV": {"r²SCAN+rVV10": -2.03, "rev-vdW-DF2": -1.91, "optB88-vdW": -2.25, "HSE06-D3(BJ)": -2.11, "ωB97M-V": -2.01, "spread": "0.34 eV (17%)"}, "vibrations": "calculated", "desorption": {"log10_prefactor_per_second_at_250_C": 20.0, "log10_rate_constant_per_second": {"r²SCAN+rVV10": [0.7, 3.8], "rev-vdW-DF2": [-2.4, 1.9, 4.8], "optB88-vdW": [-6.4, -1.4, 2.0], "HSE06-D3(BJ)": [-4.8, -0.1, 3.2], "ωB97M-V": [1.0, 4.0]}}}, "fastest_reaction_by_r²SCAN+rVV10_at_250_C": {"equation": "O–H* + Cu(dmap)₂ → O–Cu(dmap)* + Hdmap", "sort": "exchange of its dmap with the face's O–H", "reaction_energy_with_the_by_product_in_the_gas_eV": {"r²SCAN+rVV10": -0.61, "rev-vdW-DF2": -0.71, "optB88-vdW": -0.88, "HSE06-D3(BJ)": -0.87, "ωB97M-V": -0.67, "spread": "0.27 eV (44%)"}, "desorption_barrier_of_the_by_product_eV": {"r²SCAN+rVV10": 1.17, "rev-vdW-DF2": 0.89, "optB88-vdW": 1.08, "HSE06-D3(BJ)": 1.02, "ωB97M-V": 1.24, "spread": "0.35 eV (30%)"}, "vibrations": "calculated", "notes_on_the_results": {"doubts": ["Its energy rises all the way to its products, with no transition state."]}}}}, "inhibitor_on_the_clean_surfaces": {"TiN(100)": {"cell": "1.16 nm², 104 atoms before the gas, 3×3 k-points and 510 eV", "whole_molecule": {"held_by": "1 bond between its N and the face's Ti", "shortest_distances_Å": {"its N to the face's Ti": 2.37}, "bader_charge_of_the_bound_molecule_e": -0.05, "binding_energy_eV": {"r²SCAN+rVV10": -1.35, "rev-vdW-DF2": -1.16, "optB88-vdW": -1.31, "spread": "0.19 eV (14%)"}, "vibrations": "calculated", "desorption": {"log10_prefactor_per_second_at_250_C": 17.6, "log10_rate_constant_per_second": {"r²SCAN+rVV10": [2.8, 5.7, 7.6], "rev-vdW-DF2": [5.0, 7.5, 9.1], "optB88-vdW": [3.2, 6.0, 7.9], "spread": [2.2, 1.8, 1.5]}}}, "fastest_reaction_by_r²SCAN+rVV10_at_250_C": {"equation": "aniline → NHPh* + H*, by N–H scission, with the H going to the face's N", "doubts": ["Some of these results are doubtful; see the notes after them."], "sort": "scission of its N–H bond at the face's N", "lengths_at_its_top_Å": {"N–H, parting": 1.37, "H–N, forming": 1.25}, "bader_charge_of_the_gas's_atoms_at_its_end_e": -0.31, "reaction_energy_eV": {"r²SCAN+rVV10": -0.71, "rev-vdW-DF2": -0.42, "optB88-vdW": -0.57, "spread": "0.29 eV (41%)"}, "vibrations": "calculated and estimated", "log10_prefactor_per_second_at_250_C": 12.7, "notes_on_the_results": {"doubts": ["By r²SCAN+rVV10 at 250 °C its H could return within a second, so its rate holds only if that H is carried off."]}}, "other_reactions": [{"equation": "aniline → C₆H₆N* + H*, by C–H scission, on the face's metal atoms", "doubts": ["Some of these results are doubtful; see the notes after them."], "r²SCAN+rVV10": {"reaction_energy_eV": -0.55}, "notes_on_the_results": {"doubts": ["Its reaction energy is that of a lower form of the product, to which no way was calculated."]}}, {"equation": "aniline → C₆H₆N* + H*, by C–H scission, with the H going to the face's N", "r²SCAN+rVV10": {"reaction_energy_eV": -0.03}, "notes_on_the_results": {"doubts": ["At 250 °C its product mostly falls back."]}}]}, "SiO₂": {"cell": "1.45 nm², 101 atoms before the gas, 1×1 k-points and 540 eV", "whole_molecule": {"held_by": "1 hydrogen bond between its N and the face's H", "shortest_distances_Å": {"its N to the face's H": 1.73}, "bader_charge_of_the_bound_molecule_e": 0.11, "binding_energy_eV": {"r²SCAN+rVV10": -1.13, "rev-vdW-DF2": -1.03, "optB88-vdW": -1.3, "HSE06-D3(BJ)": -1.16, "ωB97M-V": -1.17, "spread": "0.27 eV (24%)"}, "vibrations": "calculated", "desorption": {"log10_prefactor_per_second_at_250_C": 17.4, "log10_rate_constant_per_second": {"r²SCAN+rVV10": [7.5, 9.0], "rev-vdW-DF2": [6.3, 8.5, 9.9], "optB88-vdW": [5.8, 7.7], "HSE06-D3(BJ)": [7.2, 8.8], "ωB97M-V": [7.1, 8.7]}}}, "fastest_reaction_by_r²SCAN+rVV10_at_250_C": {"equation": "OH* + aniline → NHPh* + H₂O", "doubts": ["Some of these results are doubtful; see the notes after them."], "sort": "condensation of its N–H with the face's O–H group", "lengths_at_its_top_Å": {"N–H, parting": 1.34, "O–H, parting": 1.34, "Si–N, forming": 1.85, "H–O, forming": 1.18}, "desorption_barrier_of_the_by_product_eV": {"r²SCAN+rVV10": 0.5, "rev-vdW-DF2": 0.38, "optB88-vdW": 0.46, "HSE06-D3(BJ)": 0.39, "ωB97M-V": 0.47, "spread": "0.12 eV (24%)"}, "vibrations": "calculated", "log10_prefactor_per_second_at_250_C": 11.8, "notes_on_the_results": {"doubts": ["An approximate top stands in for its transition state, so its rate is rough.", "Its top is a saddle that a separate search of ours found, and wasn't converged again here."]}}, "other_reactions": [{"equation": "aniline → NHPh* + H*, by N–H scission, opening one of the face's Si–O bonds", "r²SCAN+rVV10": {"reaction_energy_eV": -0.46}, "notes_on_the_results": {"doubts": ["At 250 °C its product mostly falls back."]}}]}}, "inhibitor_layers": {"TiN(100)": {"form": "a layer of C₆H₆N from aniline, held by N–Ti bonds (aniline → C₆H₆N* + ½ H₂)", "doubts": ["Some of these results are doubtful; see the notes after them."], "molecules_in_the_cell": 8, "height_Å": 6.5, "bonds_to_the_face": {"N–Ti": {"for_each_molecule": 1.0, "mean_Å": 1.97}}, "share_of_the_face_hidden_from_above": 0.92, "widest_opening_from_above_Å": 0.9, "widest_opening_with_one_missing_Å": 2.0, "energy_of_adding_the_first_eV": {"r²SCAN+rVV10": -1.27, "rev-vdW-DF2": -0.99, "optB88-vdW": -1.19, "spread": "0.28 eV (22%)"}, "loss_by_H₂": {"equation": "C₆H₆N* + H₂ → aniline + H*", "note": "In r²SCAN+rVV10 its top is crossed far faster than this, and the rate is set by the escape of what leaves.", "reaction_energy_with_the_by_product_adsorbed_eV": {"r²SCAN+rVV10": -0.02, "rev-vdW-DF2": 0.06, "optB88-vdW": 0.09, "spread": "0.11 eV"}, "reaction_energy_with_the_by_product_in_the_gas_eV": {"r²SCAN+rVV10": 1.66, "rev-vdW-DF2": 1.6, "optB88-vdW": 1.86, "spread": "0.26 eV (16%)"}, "vibrations": "calculated", "log10_rate_per_molecule_per_second": {"r²SCAN+rVV10": [-11.3, -7.4, -4.8], "rev-vdW-DF2": [-10.7, -6.9], "optB88-vdW": [-13.8, -9.4, -6.5]}}, "notes_on_the_results": {"doubts": ["The program warned of the cell with 4 molecules (density in vacuum).", "The program warned of the cell with 5 molecules (density in vacuum).", "The program warned of the cell with 6 molecules (density in vacuum).", "The program warned of the cell with 7 molecules (density in vacuum).", "The program warned of the cell with 8 molecules (density in vacuum).", "The program warned of the cell with 9 molecules (density in vacuum).", "The program warned of the layer with a hole (density in vacuum)."]}}, "SiO₂": {"form": "a layer of C₆H₆N from aniline, held by N–Si bonds, in place of some of the face's OH (aniline + OH* → C₆H₆N* + H₂O)", "molecules_in_the_cell": 5, "molecules_per_nm2": 3.4, "bonds_to_the_face": {"N–Si": {"mean_Å": 1.7}}, "hydrogen_bonds": {"the face's O–H to its N": {"for_each_molecule": 0.2, "mean_Å": 1.78}, "its N–H to the face's O": {"for_each_molecule": 0.2, "mean_Å": 2.17}}, "share_of_the_face_hidden_from_above": 0.81, "widest_opening_from_above_Å": 3.2, "widest_opening_with_one_missing_Å": 4.3, "energy_of_adding_the_first_eV": {"r²SCAN+rVV10": 0.11, "rev-vdW-DF2": 0.12, "optB88-vdW": -0.07, "HSE06-D3(BJ)": -0.05, "ωB97M-V": 0.0, "spread": "0.19 eV (173%)"}, "notes_on_the_results": {"doubts": ["By r²SCAN+rVV10 this form wouldn't be taken up in 100 s at 100 Pa and then stay for a second, between 100 and 300 °C, so the layer may not form.", "At 200 °C, with the inhibitor at 100 Pa and what it gives off at 0.1 Pa, this layer's free energy is about 0.4 eV a cell above that of a layer of 1 molecule, by r²SCAN+rVV10 and a lone molecule's thermal terms. So it would fill only with more of the inhibitor, or less of that gas."]}}}, "precursor_on_a_full_layer": {"TiN(100)": {"cell": "1.78 nm², with 264 atoms in the slab and its layer, 2×2 k-points and a cutoff of 540 eV", "not_searched": ["The clean face's reaction Cu(dmap)₂ → C₁₀H₂₃CuN₂O₂* + H*, by C–H scission, with the H going to the face's N wasn't searched here."], "whole_molecule": {"held_by": "no bond or hydrogen bond, going by distances", "shortest_distances_Å": {"its Cu to an inhibitor's H": 2.54}, "height_of_its_Cu_above_the_undisturbed_layer's_highest_heavy_atom_Å": 3.4, "bader_charge_of_the_bound_molecule_e": 0.02, "binding_energy_eV": {"r²SCAN+rVV10": -0.76, "rev-vdW-DF2": -0.65, "optB88-vdW": -0.98, "spread": "0.33 eV (43%)"}, "vibrations": "estimated", "desorption": {"log10_rate_constant_per_second": {"r²SCAN+rVV10": [11.6, "at once", "at once"], "rev-vdW-DF2": [12.9, "at once", "at once"], "optB88-vdW": [9.0, 11.0, 12.3], "spread": [null, null]}}}}, "SiO₂": "It wasn't calculated, since this layer isn't shown to stay at any of these temperatures, by any of the methods."}, "precursor_on_a_layer_with_one_molecule_missing": {"TiN(100)": {"cell": "1.78 nm², with 251 atoms in the slab and its layer, 2×2 k-points and a cutoff of 540 eV", "not_searched": ["The clean face's reaction Cu(dmap)₂ → C₁₀H₂₃CuN₂O₂* + H*, by C–H scission, with the H going to the face's N wasn't searched here."], "whole_molecule": {"held_by": "no bond or hydrogen bond, going by distances", "shortest_distances_Å": {"its Cu to an inhibitor's H": 2.49}, "height_of_its_Cu_above_the_undisturbed_layer's_highest_heavy_atom_Å": 2.5, "bader_charge_of_the_bound_molecule_e": 0.01, "binding_energy_eV": {"r²SCAN+rVV10": -0.86, "rev-vdW-DF2": -0.76, "optB88-vdW": -1.1, "spread": "0.34 eV (40%)"}, "vibrations": "estimated", "desorption": {"log10_prefactor_per_second_at_250_C": 19.3, "log10_rate_constant_per_second": {"r²SCAN+rVV10": [10.4, 12.1, "at once"], "rev-vdW-DF2": [11.6, "at once", "at once"], "optB88-vdW": [7.6, 9.9, 11.4], "spread": [4.0, null, null]}}}}, "SiO₂": "It wasn't calculated, since this layer isn't shown to stay at any of these temperatures, by any of the methods."}, "comparison": {"about": "These are calculated steps on ideal slabs, and no forecast of whether or where a film grows, even where the methods agree. A rule that we built on such steps called 22 of 50 published cases of selective deposition rightly (44%), where always saying “no selectivity” gets 25. What follows comes from the same states as the rates above. The precursor's uptake is how often an empty site gains it for at least a second. Where the bound molecule stays that long, every collision is assumed to count, less any that a calculated saddle before that state turns back. Otherwise it's the collisions times the chance of its likeliest reaction that leaves its central atom there. It has a range where a product can fall back or carry that atom off, or where the whole molecule, if it ignored its neighbours, would fill most sites but leaves within a second, as the further step that uses that state up takes a second or no time. Where r²SCAN+rVV10 has a by-product leave within that second, its calculated exit is the further step, and gives no range. By our own criterion the inhibitor stays where a lone molecule takes the layer's form within 100 s at 100 Pa, and then can't return to the gas within a second. A form that loses an H to a metal, or an acidic one to a bare metallic nitride's N or a metal's adsorbed O (whose hop to the metal is assumed), stays instead unless it's over 0.2 eV uphill in free energy, with that H adsorbed or gone as H₂ at 0.1 Pa, and always where we lack the H's energy. The layer is then taken to be complete, unless heat removes one of its molecules, or takes one over the top of a scission on a metal (other than a β hydrogen's), within a second, which may only thin it, and the precursor then has no rate. Nor has it where a form that wouldn't last crosses such a top, or loses one of two fragments other than H, sooner than it returns to the gas. Otherwise, where no form stays the surface is taken to be clean, though a few molecules may still break there, and where only another form does, whose layer wasn't calculated, the precursor has no rate. A layer is full by our own cut-off on what a further molecule gains, and a missing molecule's site is as it was before the inhibitor came. Further bonds, cross-links and reactions of a molecule's leftover ligands are left out, and only a few sorts of loss were searched. A form that has given off a by-product is assumed not to return, though on a hydroxylated oxide it might, by taking a neighbouring OH's proton.", "the_inhibitor's_fate": {"TiN(100)": {"note": "These leave out its decomposition, which has no calculated rate.", "r²SCAN+rVV10": ["stays unless it decomposes", "stays unless it decomposes", "stays unless it decomposes"], "rev-vdW-DF2": ["stays unless it decomposes", "stays unless it decomposes", "stays unless it decomposes"], "optB88-vdW": ["stays unless it decomposes", "stays unless it decomposes", "stays unless it decomposes"]}, "SiO₂": {"r²SCAN+rVV10": ["reacts too slowly to stay", "reacts too slowly to stay", "reacts too slowly to stay"], "rev-vdW-DF2": ["reacts too slowly to stay", "reacts too slowly to stay", "reacts too slowly to stay"], "optB88-vdW": ["reacts too slowly to stay", "reacts too slowly to stay", "reacts too slowly to stay"], "HSE06-D3(BJ)": ["reacts too slowly to stay", "reacts too slowly to stay", "reacts too slowly to stay"], "ωB97M-V": ["reacts too slowly to stay", "reacts too slowly to stay", "reacts too slowly to stay"]}}, "log10_of_the_precursor's_uptake_on_TiN(100)_over_that_on_SiO₂": {"without the inhibitor": {"r²SCAN+rVV10": [0.0, 0.0, 0.0], "rev-vdW-DF2": [0.0, 0.0, 0.0], "optB88-vdW": [0.0, 0.0, 0.0], "spread": [0.0, 0.0, 0.0]}}, "at_250_C": {"the inhibitor": "By r²SCAN+rVV10, on TiN(100) the inhibitor stays unless it decomposes, and on SiO₂ it reacts too slowly to stay. On TiN(100) the layer's form lasts only if the H that it loses is carried off. On TiN(100) no rate is given for the layer's loss by heat. On SiO₂ the inhibitor would react in about 10^4.9 s, so a longer dose or a slightly lower barrier would leave some of it. On SiO₂ the inhibitor's own barrier is rough, as its top is no saddle.", "without the inhibitor": "By r²SCAN+rVV10, on TiN(100) the precursor binds by 4.4 eV and stays, and is assumed to be taken up at every collision, which is an upper limit, as any barrier on its way in is left out. On TiN(100) its bound state already has a bond far longer than in the gas, and so is partly reacted. On SiO₂ the precursor is taken up by reacting (O–H* + Cu(dmap)₂ → O–Cu(dmap)* + Hdmap), at about 10^4 s⁻¹. Its calculated uptake is within tenfold on the two by all 3 methods. It's over 1 s⁻¹ on both by all 3 methods."}}, "run_times": {"about": "Measured hours of all the calculations that this pair draws on, most of which other records share. A card is a GPU.", "programs": ["dft", "dft", "PET-MAD-S 1.6.0", "dft-python", "simple-dftd3 1.7"], "r²SCAN+rVV10": {"core_hours": 2775.54}, "rev-vdW-DF2": {"core_hours": 173.28}, "optB88-vdW": {"core_hours": 179.75}, "HSE06-D3(BJ)": {"core_hours": 11.57, "card_hours": 0.09}, "ωB97M-V": {"core_hours": 34.1, "card_hours": 0.17}, "searches, and other runs": {"core_hours": 993.93, "card_hours": 0.21}}}